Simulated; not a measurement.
{"formula": "TlGaSe2", "space_group": "C2/c", "property": "relaxed structure and ground state", "method": {"name": "LDA", "program": "dft", "in_general": "The crystal is relaxed with density functional theory in a plane-wave PAW code, using LDA, the local density approximation, with spin. DFT starts from a learned potential's guess (PET-MAD or PET-OMat) where that lies near the starting structure, and from the starting structure too where the guess goes far. A few collinear magnetic orders are tried wherever a moment survives, and the relaxation keeps the starting symmetry unless such an order lowers it. All this is at 0 K, for perfectly ordered crystals, without zero-point energy, spin–orbit coupling, a Hubbard U or long-range dispersion forces.", "caveats": ["Spin–orbit coupling, which is left out, may narrow or close this gap. In our tests on 202 insulators with thallium, pooled over methods from PBE and r²SCAN to hybrids and G₀W₀, it took 0.15 eV off the gap in the median, and up to 1.0.", "Its PAW files were made for PBE, and in tests two programs' LDA formation energies typically differed by 0.01 eV per atom, and by 0.02 in oxides."]}, "structure": {"cell": {"a": 10.596, "b": 10.595, "c": 15.142, "beta": 98.88}, "sites": [["Tl", "8f", 0.0125, 0.164, 0.3934], ["Tl", "8f", 0.208, 0.4461, 0.1195], ["Ga", "8f", 0.1052, 0.1931, 0.659], ["Ga", "8f", 0.1429, 0.4399, 0.8385], ["Se", "4e", 0, 0.4158, 0.25], ["Se", "4e", 0, 0.9424, 0.25], ["Se", "8f", 0.0294, 0.3296, 0.9386], ["Se", "8f", 0.1986, 0.0543, 0.5627], ["Se", "8f", 0.2355, 0.184, 0.2506]], "relaxed_in": "LDA", "starting_structure": "a measured one from the Crystallography Open Database", "before_relaxation": {"space_group": "C2/c", "cell": {"a": 10.779, "b": 10.776, "c": 15.663, "beta": 99.99}, "sites": [["Tl", "8f", 0.0353, 0.1891, 0.386], ["Tl", "8f", 0.2156, 0.4377, 0.1136], ["Ga", "8f", 0.1, 0.191, 0.662], ["Ga", "8f", 0.145, 0.438, 0.839], ["Se", "4e", 0, 0.426, 0.25], ["Se", "4e", 0, 0.946, 0.25], ["Se", "8f", 0.048, 0.312, 0.938], ["Se", "8f", 0.207, 0.062, 0.571], ["Se", "8f", 0.238, 0.19, 0.248]]}}, "values": {"volume_Å3_per_atom": 26.24, "density_g_per_cm3": 6.83, "formation_energy_eV_per_atom": -0.505, "band_gap_eV": 0.9, "least_direct_gap_eV": 1.01, "magnetic_order": "none"}, "measured": ["Measured at an unlisted temperature: a = 10.779 Å, b = 10.776 Å, c = 15.663 Å and β = 99.99° (Johnsen et al., Chemistry of Materials, 2011; COD 4000782). The relaxed volume is 6.3% smaller. In the measured cell, the relaxed fractional coordinates put the farthest atom 0.40 Å from its measured place."], "notes_on_the_results": {"notes": ["Relaxed TlGaSe₂: space group C2/c, 32 atoms in the primitive cell, 26.24 Å³ per atom, 6.83 g/cm³", "Neighbours: Tl1 has 7 Se at 3.15 to 3.45 Å and 2 Tl at 3.78 Å. Tl2 has 7 Se at 3.20 to 3.47 Å, 1 Ga at 3.69 Å and 2 Tl at 3.78 Å. Ga1 and Ga2 have 4 Se at 2.38 to 2.41 Å [GaSe₄ tetrahedron, angles 103 to 117°]. Se1, Se2 and Se5 have 2 Ga at 2.38 to 2.41 Å (101 to 106° apart) and 4 Tl at 3.15 to 3.45 Å. Se3 and Se4 have 2 Ga at 2.38 to 2.40 Å (102 to 104° apart) and 3 Tl at 3.18 to 3.47 Å. The shortest Ga–Ga distance is 3.71 Å.", "DFT ends in this structure from the starting structure.", "Formation energy: −0.505 eV per atom, from hcp Tl (space group P6_3/mmc), α-Ga (space group Cmce) and trigonal Se (space group P3_121).", "Magnetism: no moments survive from a start with parallel spins.", "Band gap (LDA): 0.90 eV, indirect, from Γ to a point near k = (0.28, 0, 0.43). At their nearest, the two edges' k-points lie 0.26 Å⁻¹ apart. The least direct gap is 1.01 eV, at a point near k = (0, 0.15, 0). Spin–orbit coupling, which is left out, may narrow or close this gap. In our tests on 202 insulators with thallium, pooled over methods from PBE and r²SCAN to hybrids and G₀W₀, it took 0.15 eV off the gap in the median, and up to 1.0. Here k is in the reciprocal axes of the conventional cell."]}, "run_times": {"this_calculation": ["The learned potential PET-MAD, first guess at the structure, which DFT may not use (32 atoms): 17 s on 4 vCPUs (Intel Xeon).", "LDA single point, 2 runs (32 atoms, 16 k-points, spin-polarised): 17 to 18 s each on 16 vCPUs (AMD EPYC).", "LDA relaxation, 6 runs (32 atoms): from 17 s (9 k-points, 12 steps) to 91 s (16 k-points, 10 steps) on 16 vCPUs, summing to 5.0 min.", "LDA single point with band energies, 5 runs (32 atoms, 30 k-points): from 15 s to 55 s (both of those: bands at 16 k-points) on 16 vCPUs, summing to 3.0 min.", "Together these used 2.3 vCPU-hours."]}}